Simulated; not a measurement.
{"formula": "KGdCuO3", "space_group": "C2/m", "property": "effective masses", "method": {"name": "r²SCAN without spin–orbit coupling or phonons, as the bare bands' conductivity masses, averaged over each edge's carriers at 300 K", "program": "The DFT code and BoltzTraP2 26.3.1", "known_error": "We have no test on magnets, whose masses depend strongly on the functional."}, "notes": ["A carrier's mass is the harmonic mean over directions.", "The distance to the next band is the least at one k-point, among the states within 0.1 eV of the edge.", "Spin–orbit coupling on its heavy atoms can change the masses markedly.", "The moments are held in their order, which a real crystal may have lost at 300 K. Another order, even of nearly the same energy, can halve or double a heavy mass.", "Values are capped at 50 mₑ. A heavier mass is only rough, and the interpolation's noise can make it far too light.", "The remaining notes are on the crystal's structure and ground state.", "r²SCAN can choose the wrong magnetic order, or give one to a crystal that really has none."], "caution": "Some of these results are doubtful; see the notes after them.", "structure": {"cell": {"a": 12.83, "b": 3.831, "c": 7.252, "beta": 104.59}, "sites": [["K", "4i", 0.1435, 0, 0.0628], ["Gd", "4i", 0.1501, 0, 0.5768], ["Cu", "4i", 0.4924, 0, 0.7123], ["O", "4i", 0.0072, 0, 0.3005], ["O", "4i", 0.3343, 0, 0.632], ["O", "4i", 0.3527, 0, 0.231]], "relaxed_in": "r²SCAN", "starting_structure": "a calculated one, made by putting other elements into a structure from the Materials Project or the Crystallography Open Database and relaxing it with the learned potential PET-OMat"}, "values": {"electron_mass_mₑ": 2.9, "electron_masses_by_direction_mₑ": {"along b": 1.0, "at 4° from the normal to the bc plane": 38, "at 4° from c": "over 50"}, "electron_density_of_states_mass_mₑ": 11, "effective_density_of_conduction_states_at_300_K_per_cm3": 9.4e+20, "distance_to_the_next_conduction_band_of_its_spin_eV": 0.0, "hole_mass_mₑ": 0.93, "hole_masses_by_direction_mₑ": {"along b": 0.31, "at 3° from a": 23, "at 3° from the normal to the ab plane": "over 50"}, "hole_density_of_states_mass_mₑ": 5.6, "effective_density_of_valence_states_at_300_K_per_cm3": 3.3e+20, "distance_to_the_next_valence_band_of_its_spin_eV": 0.03}, "ground_state": {"method": "r²SCAN", "program": "dft", "energy_above_hull_meV_per_atom": 0, "magnetic_order": "antiferromagnetic"}, "notes_on_the_results": {"notes": ["Electrons: 1.00 mₑ along b, 38.5 at 4° from the normal to the bc plane and 350 at 4° from c, with a harmonic mean of 2.93. Their density-of-states mass, with all bands and valleys, is 11.2 mₑ. At the edge's own wavevector, the next band of its spin lies 0.04 eV higher. Among the states within 0.1 eV of the edge, that vertical distance falls to zero.", "Holes: 0.31 mₑ along b, 22.7 at 3° from a and 580 at 3° from the normal to the ab plane, with a harmonic mean of 0.93. Their density-of-states mass, with all bands and valleys, is 5.61 mₑ. At the edge's own wavevector, the next band of its spin lies 0.06 eV lower. Among the states within 0.1 eV of the edge, that vertical distance falls to about 0.03 eV.", "HSE06 puts a band edge in another valley, so the masses may differ from these.", "The gap of these bands, 1.25 eV, is well under HSE06's, 3.53, but HSE06 can overstate the gaps of such compounds, so either may be the nearer.", "The magnetic cell is twice as large as the crystal's primitive cell. That folds the bands, so the next band can be the same one, brought from another wavevector.", "The remaining notes are on the crystal's structure and ground state.", "Without a U, the gap in r²SCAN of a compound with moments on an open d shell can be several times too narrow."]}, "run_times": {"this_property": ["r²SCAN single point with band energies, 6 runs (24 atoms, 120 k-points, spin-polarised): from 43 s (bands at 2 k-points) to 3.6 min (bands at 320 k-points) on 16 vCPUs (Intel Xeon), summing to 13 min.", "BoltzTraP2, band interpolation and Boltzmann transport (24 atoms, 8 bands, 603 irreducible k-points): 11 s on 4 vCPUs (AMD EPYC).", "Together these used 3.4 vCPU-hours."]}}